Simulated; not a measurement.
{"material": "amorphous SiO₂/largely crystalline HfO₂ with an oxide layer of 50% La and 50% Lu, at 10.9×10¹⁴ cations/cm²", "family": "thinner and thicker dipole layers between amorphous silica and largely crystalline hafnia", "design": {"dopant": "La", "codopant": "Lu", "share": 50, "cations": 12}, "added_cations_1e14_per_cm2": {"La": 5.44, "Lu": 5.44}, "method": "Learned potentials made this structure. NEP89 quenched the two films, and PET-MAD relaxed them, and then, with every mass set to 25 u, melted the middle of the stack at 5000 K, held it at 3200 K for 4.5 ps, cooled it to 1400 K in 9 ps and then to 100 K, and relaxed it. r²SCAN at 500 eV (PAW, Γ point, dipole correction) then relaxed it for up to 12 steps, towards 0.12 eV/Å. Atoms tagged 0 stayed where the potentials put them, and those tagged 2 moved as one body. The undoped stacks' and crystalline oxides' values were calculated beforehand in the DFT code, with the same PAW files. A threshold shift is the vacuum step of a blank, which is the same stack with a layer of HfO₂, less this stack's. The blank's layer has as many cations as this one. What HSE06 adds to the blank is taken from a blank with eight. No cell was tested for whether bonds still join the silica to the hafnia.", "check_against_measurements": "At this dose the method failed its check. With La, Al and Y, mean shifts from the blank were 0.37 V off, where predicting no shift gives 0.29, though the three came out in the measured order. From the stack with no layer, which wasn't the check's zero, they were 0.20 V off. The measured values were interpolated or scaled from other doses, and the other elements and quantities are unchecked at this one. Measured with La alone, in other stacks: −55 mV for each 10¹⁴/cm² (Suarez-Segovia et al., IEEE Electron Device Letters), and −0.35 V from a cap of unknown dose (Sato et al., VLSI Symposium 2008). No measured shift was compared for Lu.", "limits": "There is no silicon channel, gate metal or fixed charge, and the layer was put at the interface by hand. The potentials have no explicit long-range electrostatics. PET-MAD's energies favour large dipoles more than r²SCAN's do, so it probably exaggerates differences between layers. The slab's free faces can set its gap. The melt's height is fixed by an assumed volume for each oxide, which the added thickness mostly repeats.", "note": "This is one small glass. Its step scatters from glass to glass by 0.6 to 1.2 V, depending on the layer, so only the mean of many is a prediction. A state's shares are as the DFT code divides it among the atoms, and another division would give other shares.", "zero_of_the_shifts": "The blank only adds HfO₂ to HfO₂, which should shift nothing, yet its vacuum step lies 0.41 ± 0.05 V from that of the stack with no layer, for an unknown cause. So the zero of these shifts is unsure by about that much, and those from the blank were mostly more negative than the measured ones.", "threshold_shift_of_all_cells_V": {"mean": -0.626, "standard_error": 0.07, "cells": 127, "mean_from_the_stack_with_no_layer": -0.213}, "r2SCAN": {"vacuum_step_hafnia_less_silica_eV": -0.461, "slab_gap_eV": 4.06, "highest_filled_state_shares": {"Si": 0.0, "O": 0.95, "Hf": 0.05, "La": 0.0, "Lu": 0.0}, "lowest_empty_state_shares": {"Si": 0.0, "O": 0.17, "Hf": 0.1, "La": 0.72, "Lu": 0.01}, "threshold_shift_V": -1.062, "largest_force_left_eV_per_angstrom": 0.085, "dopants": {"La": {"effective_coordination_number": 5.02, "oxygen_bond_angstrom": 2.445, "share_of_its_oxygens_on_Si": 0.33, "share_of_its_oxygens_on_Hf": 0.64}, "Lu": {"effective_coordination_number": 5.06, "oxygen_bond_angstrom": 2.206, "share_of_its_oxygens_on_Si": 0.25, "share_of_its_oxygens_on_Hf": 0.75}}, "Si_O_Si_bridges": 42, "oxygens_on_one_Si": 12, "O_O_bonds": 0}, "structure_from_the_learned_potentials": {"cell_angstrom": [10.5, 10.5, 31.0], "elements": "Si O O O O O O O O O Si Si O Si O O O O O Si O O Si Si Si O O Si O O O O O Si Si Si Si O O O Si O Si O O Si O Si O O O O O O O Si Si O O Si O Si Si O O Si O O O O O Si Hf Hf O Hf Hf O O O Hf O Hf O O O O O O O O O O O Hf Hf O O O O O O O O O O O Hf O O O Hf O Hf Hf O Hf O O Hf O Hf Hf O O Hf O O Hf O O Hf Hf O Hf O O O Hf O Hf O O Hf La O O O O La Lu O O Lu O O La O O Lu O O O Lu Lu O O La O La Lu O O La", "tags": "010010000000111110100001100110100011110101010110101010110010011000011110111212122212222222211122112221121221121212111212122211122111212111121221111111111111111111111111111111", "positions_angstrom": [[1.001, 0.464, 6.426], [0.784, 9.139, 10.086], [0.733, 9.462, 5.799], [10.414, 1.648, 6.084], [8.917, 0.149, 19.818], [9.079, 9.995, 8.763], [3.467, 5.588, 7.638], [7.79, 6.24, 5.438], [2.524, 7.428, 5.812], [0.857, 7.606, 7.75], [3.625, 1.691, 6.889], [9.263, 5.832, 6.02], [5.486, 3.522, 14.775], [4.438, 7.987, 10.651], [4.459, 9.395, 9.888], [8.308, 4.125, 12.448], [7.78, 6.649, 11.783], [1.061, 4.887, 7.987], [7.438, 8.912, 17.112], [0.24, 6.236, 8.38], [2.949, 3.075, 7.376], [9.174, 3.035, 8.117], [0.988, 7.881, 6.148], [7.345, 5.048, 11.484], [2.601, 4.009, 11.399], [4.939, 6.402, 5.489], [7.831, 2.153, 6.059], [0.777, 1.66, 11.605], [0.459, 6.504, 9.997], [4.55, 7.909, 7.57], [4.808, 1.204, 10.737], [6.599, 3.22, 8.117], [0.977, 0.293, 8.031], [2.572, 4.368, 8.25], [3.726, 1.396, 11.933], [0.08, 10.35, 9.291], [4.166, 3.445, 15.77], [7.453, 9.087, 10.649], [10.41, 6.859, 5.428], [5.35, 8.037, 12.03], [3.802, 6.824, 6.604], [10.345, 1.489, 12.88], [9.294, 2.764, 6.494], [7.844, 2.296, 10.292], [5.089, 1.95, 6.222], [7.055, 8.119, 11.936], [2.908, 4.175, 9.819], [7.906, 3.385, 9.094], [2.592, 5.278, 12.362], [3.947, 0.714, 8.123], [0.007, 6.734, 17.227], [9.305, 6.053, 7.644], [10.447, 1.094, 10.328], [6.349, 5.993, 7.599], [7.136, 1.066, 14.524], [3.241, 0.712, 14.809], [7.565, 9.588, 9.093], [6.233, 4.165, 5.663], [0.67, 7.641, 12.317], [6.339, 5.727, 5.993], [6.504, 0.295, 8.868], [4.936, 0.328, 9.348], [1.233, 7.778, 10.834], [2.498, 0.951, 5.978], [7.126, 8.416, 8.074], [6.422, 2.822, 6.53], [9.533, 4.225, 5.768], [1.102, 3.293, 11.468], [5.424, 7.006, 9.8], [2.231, 0.927, 11.516], [2.877, 7.588, 10.771], [5.906, 7.376, 8.305], [0.511, 0.023, 18.835], [6.519, 4.057, 18.302], [2.38, 10.226, 19.784], [8.767, 7.058, 25.144], [4.156, 6.162, 20.039], [1.764, 8.312, 23.559], [0.641, 1.69, 20.182], [1.767, 0.337, 23.754], [3.516, 9.724, 24.043], [5.266, 8.312, 23.561], [1.2, 7.201, 18.716], [0.019, 5.908, 25.567], [3.516, 3.101, 25.514], [8.766, 5.585, 23.758], [0.016, 8.348, 25.516], [5.265, 3.061, 23.558], [7.012, 3.1, 25.513], [7.016, 8.35, 25.519], [3.518, 0.661, 25.568], [8.074, 3.918, 19.573], [2.44, 7.215, 20.492], [0.1, 10.09, 21.93], [3.516, 4.473, 24.043], [0.016, 9.722, 24.046], [10.17, 6.035, 14.658], [7.573, 4.595, 16.669], [0.017, 3.099, 25.512], [7.015, 0.66, 25.572], [1.767, 3.062, 23.558], [5.178, 7.872, 20.347], [3.085, 6.092, 18.255], [3.517, 5.91, 25.57], [6.207, 1.459, 21.067], [8.765, 8.312, 23.561], [5.268, 0.336, 23.754], [3.904, 6.69, 16.366], [3.662, 10.018, 21.972], [5.265, 5.587, 23.754], [5.002, 4.164, 19.803], [7.016, 9.723, 24.048], [5.844, 6.049, 18.396], [1.768, 7.057, 25.141], [5.153, 3.057, 21.452], [6.995, 2.13, 17.406], [6.45, 7.942, 18.642], [8.765, 0.336, 23.758], [1.722, 8.893, 17.599], [5.267, 1.808, 25.141], [3.389, 5.031, 21.681], [8.766, 1.808, 25.143], [5.266, 7.058, 25.144], [7.015, 5.911, 25.568], [3.348, 2.184, 21.092], [5.5, 9.918, 21.097], [7.26, 9.539, 21.878], [0.017, 0.66, 25.568], [1.767, 1.809, 25.141], [9.281, 2.955, 15.274], [10.355, 4.398, 21.923], [1.338, 5.884, 21.545], [7.015, 4.473, 24.043], [0.885, 5.292, 19.667], [0.017, 4.473, 24.042], [5.859, 10.009, 19.099], [10.158, 7.033, 21.601], [6.952, 4.301, 21.941], [9.18, 8.777, 21.136], [1.769, 5.587, 23.751], [7.332, 2.758, 15.541], [3.512, 8.351, 25.513], [8.765, 3.062, 23.559], [2.042, 0.687, 21.461], [10.381, 5.456, 12.608], [3.654, 3.004, 12.154], [4.256, 0.012, 15.847], [4.045, 0.654, 13.342], [7.944, 7.427, 20.021], [2.186, 3.328, 18.825], [9.738, 4.91, 16.399], [3.455, 4.86, 15.431], [3.09, 2.309, 15.24], [7.826, 0.29, 18.026], [4.548, 3.353, 17.326], [5.821, 4.888, 11.894], [6.143, 9.171, 15.093], [4.762, 8.279, 17.314], [5.244, 6.86, 14.838], [4.568, 5.305, 13.493], [9.852, 0.45, 17.187], [1.933, 1.181, 17.692], [10.469, 8.636, 19.5], [0.579, 1.782, 15.984], [3.509, 10.024, 17.873], [0.784, 3.611, 17.084], [2.524, 7.489, 15.332], [8.115, 1.593, 12.348], [1.729, 0.179, 14.87], [0.534, 8.216, 15.365], [8.572, 5.498, 21.049], [7.834, 4.814, 9.913], [7.524, 8.88, 13.251], [8.898, 2.114, 21.265]]}, "structure_after_r2SCAN": {"cell_angstrom": [10.5, 10.5, 31.0], "elements": "Si O O O O O O O O O Si Si O Si O O O O O Si O O Si Si Si O O Si O O O O O Si Si Si Si O O O Si O Si O O Si O Si O O O O O O O Si Si O O Si O Si Si O O Si O O O O O Si Hf Hf O Hf Hf O O O Hf O Hf O O O O O O O O O O O Hf Hf O O O O O O O O O O O Hf O O O Hf O Hf Hf O Hf O O Hf O Hf Hf O O Hf O O Hf O O Hf Hf O Hf O O O Hf O Hf O O Hf La O O O O La Lu O O Lu O O La O O Lu O O O Lu Lu O O La O La Lu O O La", "tags": "010010000000111110100001100110100011110101010110101010110010011000011110111212122212222222211122112221121221121212111212122211122111212111121221111111111111111111111111111111", "positions_angstrom": [[1.001, 0.464, 6.426], [0.801, 9.16, 10.066], [0.733, 9.462, 5.799], [10.414, 1.648, 6.084], [8.669, 0.378, 19.446], [9.079, 9.995, 8.763], [3.467, 5.588, 7.638], [7.79, 6.24, 5.438], [2.524, 7.428, 5.812], [0.857, 7.606, 7.75], [3.625, 1.691, 6.889], [9.263, 5.832, 6.02], [5.311, 3.685, 14.506], [4.446, 8.031, 10.652], [4.467, 9.445, 9.92], [8.181, 4.141, 12.404], [7.767, 6.666, 11.724], [1.061, 4.887, 7.987], [7.217, 9.098, 16.829], [0.24, 6.236, 8.38], [2.949, 3.075, 7.376], [9.174, 3.035, 8.117], [0.988, 7.881, 6.148], [7.277, 5.074, 11.412], [2.56, 4.037, 11.347], [4.939, 6.402, 5.489], [7.831, 2.153, 6.059], [0.805, 1.684, 11.576], [0.468, 6.532, 9.992], [4.55, 7.909, 7.57], [4.833, 1.298, 10.67], [6.599, 3.22, 8.117], [0.977, 0.293, 8.031], [2.572, 4.368, 8.25], [3.733, 1.461, 11.84], [0.072, 10.363, 9.294], [3.978, 3.607, 15.484], [7.448, 9.097, 10.636], [10.41, 6.859, 5.428], [5.366, 8.052, 12.033], [3.802, 6.824, 6.604], [10.46, 1.545, 12.919], [9.294, 2.764, 6.494], [7.834, 2.301, 10.276], [5.089, 1.95, 6.222], [7.08, 8.14, 11.922], [2.942, 4.165, 9.79], [7.906, 3.385, 9.094], [2.496, 5.343, 12.238], [3.947, 0.714, 8.123], [-0.178, 6.952, 16.906], [9.305, 6.053, 7.644], [10.406, 1.084, 10.36], [6.349, 5.993, 7.599], [7.02, 1.224, 14.344], [3.163, 0.859, 14.64], [7.565, 9.588, 9.093], [6.233, 4.165, 5.663], [0.649, 7.715, 12.302], [6.339, 5.727, 5.993], [6.504, 0.295, 8.868], [4.948, 0.359, 9.338], [1.242, 7.814, 10.833], [2.498, 0.951, 5.978], [7.126, 8.416, 8.074], [6.422, 2.822, 6.53], [9.533, 4.225, 5.768], [1.066, 3.312, 11.368], [5.416, 7.044, 9.797], [2.253, 0.968, 11.388], [2.887, 7.638, 10.784], [5.906, 7.376, 8.305], [0.286, 0.256, 18.482], [6.305, 4.287, 17.995], [2.111, 10.443, 19.484], [8.501, 7.281, 24.797], [3.912, 6.401, 19.758], [1.498, 8.535, 23.213], [0.389, 1.923, 19.829], [1.501, 0.56, 23.407], [3.25, 9.947, 23.696], [5.0, 8.535, 23.215], [0.968, 7.448, 18.405], [-0.247, 6.131, 25.22], [3.25, 3.324, 25.168], [8.5, 5.808, 23.411], [-0.25, 8.571, 25.169], [4.999, 3.285, 23.211], [6.746, 3.323, 25.167], [6.75, 8.574, 25.172], [3.252, 0.884, 25.221], [7.859, 4.177, 19.253], [2.203, 7.443, 20.191], [-0.18, 10.357, 21.582], [3.25, 4.696, 23.696], [-0.25, 9.946, 23.699], [10.054, 6.166, 14.423], [7.37, 4.823, 16.355], [-0.249, 3.323, 25.166], [6.749, 0.884, 25.226], [1.501, 3.286, 23.211], [4.931, 8.115, 20.028], [2.858, 6.283, 17.983], [3.251, 6.133, 25.224], [5.938, 1.722, 20.709], [8.499, 8.535, 23.215], [5.002, 0.56, 23.407], [3.806, 6.818, 16.181], [3.408, 10.291, 21.634], [4.999, 5.81, 23.408], [4.782, 4.432, 19.476], [6.75, 9.946, 23.701], [5.603, 6.282, 18.004], [1.502, 7.28, 24.795], [4.884, 3.311, 21.116], [6.832, 2.389, 17.12], [6.213, 8.163, 18.349], [8.499, 0.559, 23.412], [1.544, 9.083, 17.292], [5.001, 2.031, 24.795], [3.148, 5.246, 21.37], [8.5, 2.031, 24.796], [5.0, 7.281, 24.797], [6.749, 6.134, 25.221], [3.08, 2.439, 20.732], [5.252, 10.181, 20.765], [7.011, 9.8, 21.527], [-0.249, 0.884, 25.222], [1.501, 2.033, 24.794], [9.112, 3.147, 14.951], [10.097, 4.633, 21.582], [1.084, 6.116, 21.224], [6.749, 4.697, 23.696], [0.648, 5.524, 19.341], [-0.249, 4.697, 23.696], [5.608, 10.253, 18.77], [9.927, 7.286, 21.263], [6.679, 4.549, 21.604], [8.933, 9.016, 20.782], [1.503, 5.811, 23.405], [7.167, 3.004, 15.255], [3.246, 8.574, 25.166], [8.499, 3.285, 23.213], [1.779, 0.936, 21.14], [10.285, 5.467, 12.464], [3.612, 3.052, 12.099], [4.197, 0.319, 15.736], [4.047, 0.681, 13.224], [7.698, 7.646, 19.711], [1.957, 3.552, 18.5], [9.554, 5.105, 16.162], [3.291, 5.032, 15.156], [2.91, 2.473, 14.917], [7.619, 0.507, 17.646], [4.349, 3.525, 17.04], [5.73, 4.984, 11.732], [5.925, 9.284, 14.873], [4.539, 8.498, 17.039], [5.236, 6.969, 14.728], [4.496, 5.536, 13.321], [9.649, 0.648, 16.803], [1.727, 1.374, 17.359], [10.224, 8.874, 19.155], [0.426, 1.943, 15.596], [3.322, 10.233, 17.644], [0.608, 3.781, 16.713], [2.543, 7.668, 15.035], [8.173, 1.578, 12.335], [1.696, 0.23, 14.652], [0.52, 8.368, 14.997], [8.326, 5.735, 20.759], [7.85, 4.835, 9.869], [7.557, 8.935, 13.208], [8.64, 2.326, 20.913]]}, "run_times": ["melt and quench of 2 cells with the learned potential PET-MAD, 64 runs (174 atoms): 2,757 to 5,370 s each on 4 vCPUs (AMD EPYC, Intel Xeon).", "r²SCAN relaxation, 128 runs (174 atoms): 119 to 1,285 s each on 16 vCPUs (AMD EPYC, Intel Xeon).", "HSE06 single point, 3 runs (174 atoms): 583 to 1,109 s each on 16 vCPUs (AMD EPYC, Intel Xeon)."]}